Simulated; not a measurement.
{"formula": "Sr2MgSb2", "space_group": "Cmc2_1", "property": "spontaneous polarisation and its reversal", "method": {"name": "r²SCAN+rVV10, with a search for a non-polar structure from which the Berry phase could be followed, at 0 K", "program": "The DFT code, with our own scripts for that search", "known_error": "In our tests on eight crystals a second program repeated the reference's energy within about 4 meV per atom, but those references all had sound paths to their crystals, and lay less than 200 meV per atom above them."}, "notes": ["The reference was relaxed with its symmetry held, and is given with its own axes, origin and order of sites.", "Of five far references that were found, DFT was given only the two that a learned potential, PET-OMat, chose after relaxing each itself. No value here is the potential's.", "The values leave out spin–orbit coupling.", "The remaining notes are on the crystal's structure and ground state.", "Without spin–orbit coupling, a narrow gap in r²SCAN+rVV10 of a compound of Sb, Te, Hg or Tl can be too wide as well as too narrow.", "With spin–orbit coupling a gap in r²SCAN+rVV10 is usually too narrow, so it needn't be nearer the real one than the gap without."], "caution": "Some of these results are doubtful; see the notes after them.", "values": {"spontaneous_polarisation_μC_per_cm2": null, "switching_barrier_upper_bound_meV_per_atom": null, "polar_well_depth_upper_bound_meV_per_atom": null, "ideal_switching_field_upper_bound_MV_per_cm": null, "reference_energy_above_the_crystal_meV_per_atom": 57.6, "reference_structure": {"space_group": "Cmcm", "cell": {"a": 4.918, "b": 18.014, "c": 7.367}, "sites": [["Sr", "4a", 0, 0, 0], ["Sr", "4c", 0, 0.1991, 0.25], ["Mg", "4c", 0, 0.4054, 0.25], ["Sb", "4c", 0, 0.5678, 0.25], ["Sb", "4c", 0, 0.8307, 0.25]]}}, "structure": {"cell": {"a": 4.766, "b": 17.834, "c": 7.938}, "sites": [["Sr", "4a", 0, 0.0293, 0], ["Sr", "4a", 0, 0.2027, 0.3264], ["Mg", "4a", 0, 0.4051, 0.1545], ["Sb", "4a", 0, 0.1713, 0.7423], ["Sb", "4a", 0, 0.4364, 0.7891]], "relaxed_in": "r²SCAN+rVV10", "starting_structure": "a calculated one, made by putting other elements into a structure from the Materials Project or the Crystallography Open Database and relaxing it with the learned potential PET-OMat"}, "ground_state": {"method": "r²SCAN+rVV10", "program": "dft", "energy_above_hull_meV_per_atom": 0, "magnetic_order": "none"}, "notes_on_the_results": {"notes": ["No polarisation or barrier is given. The reference is a non-polar structure halfway to the reversed crystal, but it has no gap, or one under 0.15 eV, in r²SCAN+rVV10 (whose gaps are usually too narrow). Each atom is taken straight to a nearby place of its kind in the reversed copy, so routes on which a group turns far, and most on which layers slide, aren't tried.", "With no path to it, a reference this high says little of how firmly the crystal is polar, and no depth is given for the polar well.", "The search went on to far references, which take a large shear, or a shift of over 1.2 Å for some atom or 0.56 Å as a root mean square. Their paths' values are printed only for comparison, since a real crystal may well not switch by so long a route.", "A far one, in space group P2_1/c, lies 245 meV per atom above the crystal. Its unrelaxed path's barrier is 245 meV per atom, and it carries 10.3 μC/cm².", "A far one, in space group P2_1/c, lies 264 meV per atom above the crystal. Its unrelaxed path's barrier is 312 meV per atom, and it carries 65.1 μC/cm²."]}, "run_times": {"this_property": ["r²SCAN+rVV10 relaxation (10 atoms, 36 k-points, 6 steps): 39 s on 4 vCPUs (AMD EPYC).", "r²SCAN+rVV10 relaxation, 7 runs (10 atoms): from 7 s (36 k-points, 2 steps) to 17 s (36 k-points, 7 steps) on 16 vCPUs (AMD EPYC), summing to 87 s.", "r²SCAN+rVV10 single point (10 atoms, 320 k-points): 12 s on 16 vCPUs (AMD EPYC).", "The learned potential PET-OMat, screening of polarisation-switching paths (10 atoms, 5 paths): 23 s on 4 vCPUs (Intel Xeon).", "r²SCAN+rVV10 single point with band energies, 3 runs (10 atoms): from 9 s (36 k-points, bands at 35 k-points) to 16 s (72 k-points, bands at 124 k-points) on 16 vCPUs (AMD EPYC), summing to 36 s.", "r²SCAN+rVV10 single point with band energies, 3 runs (10 atoms): from 13 s (72 k-points, bands at 5 k-points) to 20 s (36 k-points, bands at 25 k-points) on 4 vCPUs (AMD EPYC), summing to 48 s.", "r²SCAN+rVV10 single point with Berry-phase polarisation, 20 runs (10 atoms, 196 k-points): 56 to 86 s each on 16 vCPUs (AMD EPYC), summing to 21 min.", "r²SCAN+rVV10 single point with Berry-phase polarisation (10 atoms, 196 k-points): 2.1 min on 4 vCPUs (AMD EPYC).", "Together these used 6.6 vCPU-hours."]}}